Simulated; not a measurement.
{"formula": "Pb3AtBr5", "space_group": "C2/m", "property": "electric field gradients and quadrupole couplings", "method": {"name": "r²SCAN+rVV10", "program": "dft", "known_error": "In our tests on 74 crystals, 83 quadrupole couplings of various elements lay typically 10% from the measured ones, and within 25% four times in five, though small ones can be far off."}, "notes": ["The gradients are for atoms at rest. Vzz is the tensor's principal value of largest size. A coupling is the size of eQVzz/h, for the isotope's tabulated quadrupole moment Q (Stone, IAEA, INDC(NDS)-0833, 2021). A site's number counts its element's sites in the structure's order.", "Spin–orbit coupling is left out, which can move the gradients at and beside Pb and At. In our tests it moved some heavy elements' by next to nothing, and Bi's in Bi₂Se₃ by over half.", "The remaining notes are on the crystal's structure and ground state.", "Nearly all the compounds of At from which the hull is built are copies of like elements' compounds, so a missing competing phase is likelier than usual.", "Spin–orbit coupling, left out unless a result names it, is strong in At. In our r²SCAN tests it raised four astatides' formation energies by 0.2 eV per At atom, lowered KAtF₄'s by as much, and narrowed the astatides' gaps by up to 0.9 eV.", "Without spin–orbit coupling, the gap in r²SCAN+rVV10 of a halide of Tl or Pb is typically about 10% too narrow.", "With spin–orbit coupling a gap in r²SCAN+rVV10 is usually too narrow, so it needn't be nearer the real one than the gap without."], "caution": "Some of these results are doubtful; see the notes after them.", "values": {"sites": {"Pb1": {"Vzz_1e21_V_per_m2": -24.4, "asymmetry": 0.42}, "Pb2": {"Vzz_1e21_V_per_m2": -19.3, "asymmetry": 0.57}, "Pb3": {"Vzz_1e21_V_per_m2": -6.95, "asymmetry": 0.85}, "Pb4": {"Vzz_1e21_V_per_m2": -12.2, "asymmetry": 0.53}, "At": {"Vzz_1e21_V_per_m2": -67.3, "asymmetry": 0.62}, "Br1": {"Vzz_1e21_V_per_m2": -17.2, "asymmetry": 0.32, "Vzz_axis": "at 90° to its shortest bond (to Pb)", "isotope": "79Br", "quadrupole_coupling_size_MHz": 128, "highest_NQR_line_MHz": 65.2}, "Br2": {"Vzz_1e21_V_per_m2": -19.2, "asymmetry": 0.49, "Vzz_axis": "along b", "isotope": "79Br", "quadrupole_coupling_size_MHz": 143, "highest_NQR_line_MHz": 74.3}, "Br3": {"Vzz_1e21_V_per_m2": -17.7, "asymmetry": 0.77, "Vzz_axis": "along b", "isotope": "79Br", "quadrupole_coupling_size_MHz": 132, "highest_NQR_line_MHz": 72.3}, "Br4": {"Vzz_1e21_V_per_m2": -18.9, "asymmetry": 0.43, "Vzz_axis": "at 85° to its shortest bond (to Pb)", "isotope": "79Br", "quadrupole_coupling_size_MHz": 141, "highest_NQR_line_MHz": 72.8}}}, "structure": {"cell": {"a": 13.889, "b": 9.878, "c": 11.208, "beta": 113.58}, "sites": [["Pb", "2a", 0, 0, 0], ["Pb", "2c", 0, 0, 0.5], ["Pb", "4i", 0.3289, 0, 0.8311], ["Pb", "4i", 0.3563, 0, 0.3189], ["At", "4i", 0.1226, 0, 0.3134], ["Br", "4g", 0, 0.3058, 0], ["Br", "4i", 0.2291, 0, 0.0242], ["Br", "4i", 0.4099, 0, 0.6113], ["Br", "8j", 0.1553, 0.1972, 0.6845]], "relaxed_in": "r²SCAN+rVV10", "starting_structure": "a guess, made by putting other elements into another crystal's structure, with its cell estimated from like compounds, by learned potentials and a fit to DFT's volumes"}, "ground_state": {"method": "r²SCAN+rVV10", "program": "dft", "energy_above_hull_meV_per_atom": 74, "magnetic_order": "none"}, "notes_on_the_results": {"notes": ["By Löwdin's projections, Br2's p orbital along the axis of Vzz holds 1.94 electrons, and the two across it 1.73 each on average; Br3's p orbital along the axis of Vzz holds 1.94 electrons, and the two across it 1.74 each on average; Br4's p orbital along the axis of Vzz holds 1.94 electrons, and the two across it 1.73 each on average. These counts move charge from anions to cations, so they compare only between sites with like neighbours, and to about 0.03 electron. In our tests such counts followed large changes of a gradient, but not always those of about 10%.", "We haven't compared a gradient at Pb1, Pb2, Pb3, Pb4 and At with measurement, so the known error doesn't cover it.", "Where the asymmetry is near 1, Vzz's sign and axis say little."]}, "run_times": {"this_property": ["r²SCAN+rVV10 single point with electric field gradients (18 atoms, 60 k-points): 10 s on 16 vCPUs (AMD EPYC).", "r²SCAN+rVV10 single point (18 atoms, 60 k-points): 27 s on 16 vCPUs (Intel Xeon).", "Together these used 9.9 vCPU-minutes."]}}